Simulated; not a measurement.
{"material": "amorphous SiO₂/largely crystalline HfO₂ with an oxide layer of 75% Zr and 25% Ce", "family": "dipole layers between amorphous silica and largely crystalline hafnia", "design": {"dopant": "Ce", "codopant": "Zr", "share": 75}, "added_cations_1e14_per_cm2": {"Ce": 1.81, "Zr": 5.44}, "method": "Learned potentials made this structure. NEP89 quenched the two films, and PET-MAD relaxed them, and then, with every mass set to 25 u, melted the middle of the stack at 5000 K, held it at 3200 K for 4.5 ps, cooled it to 1400 K in 9 ps and then to 100 K, and relaxed it. r²SCAN at 500 eV (PAW, Γ point, dipole correction) then relaxed it for up to 12 steps, towards 0.12 eV/Å. Atoms tagged 0 stayed where the potentials put them, and those tagged 2 moved as one body. The undoped stacks' and crystalline oxides' values were calculated beforehand in the DFT code, with the same PAW files. A threshold shift is the vacuum step of a blank, which is the same stack with a layer of HfO₂, less this stack's.", "check_against_measurements": "This method missed its check: for six elements, differences between mean shifts were 0.32 V off, where 0.25 was allowed and predicting no change gives 0.44. That supports a large change's direction, and not its size. The other quantities are unchecked. No measured shift was compared for Ce. No measured shift was compared for Zr.", "limits": "There is no silicon channel, gate metal or fixed charge, and the layer was put at the interface by hand. The potentials have no explicit long-range electrostatics. PET-MAD's energies favour large dipoles more than r²SCAN's do, so it probably exaggerates differences between layers. The slab's free faces can set its gap. The melt's height is fixed by an assumed volume for each oxide, which the added thickness mostly repeats.", "note": "This is one small glass. Its step scatters from glass to glass by 0.6 to 1.2 V, depending on the layer, so only the mean of many is a prediction. A state's shares are as the DFT code divides it among the atoms, and another division would give other shares.", "zero_of_the_shifts": "The blank only adds HfO₂ to HfO₂, which should shift nothing, yet its vacuum step lies 0.26 ± 0.05 V from that of the stack with no layer, for an unknown cause. So the zero of these shifts is unsure by about that much, and those from the blank were mostly more negative than the measured ones.", "threshold_shift_of_all_cells_V": {"mean": -0.289, "standard_error": 0.06, "cells": 124, "mean_from_the_stack_with_no_layer": -0.02}, "r2SCAN": {"vacuum_step_hafnia_less_silica_eV": -0.257, "slab_gap_eV": 0.94, "highest_filled_state_shares": {"O": 0.96, "Si": 0.0, "Hf": 0.04, "Zr": 0.0, "Ce": 0.0}, "lowest_empty_state_shares": {"O": 0.04, "Si": 0.0, "Hf": 0.0, "Zr": 0.0, "Ce": 0.96}, "threshold_shift_V": -1.166, "largest_force_left_eV_per_angstrom": 0.112, "dopants": {"Ce": {"effective_coordination_number": 4.6, "oxygen_bond_angstrom": 2.234, "share_of_its_oxygens_on_Si": 0.27, "share_of_its_oxygens_on_Hf": 0.55}, "Zr": {"effective_coordination_number": 4.56, "oxygen_bond_angstrom": 2.048, "share_of_its_oxygens_on_Si": 0.48, "share_of_its_oxygens_on_Hf": 0.4}}, "Si_O_Si_bridges": 41, "oxygens_on_one_Si": 14, "O_O_bonds": 0}, "structure_from_the_learned_potentials": {"cell_angstrom": [10.5, 10.5, 29.0], "elements": "O O Si O O O O O O Si Si O Si Si Si O O O Si O O O Si O O O Si Si O O Si O O O Si O Si O O Si O O O O O Si O Si O Si Si O O Si Si Si O O O O O Si O O O O Si Si O O O O Hf Hf O Hf O O Hf O Hf O O Hf Hf O Hf O Hf O O O O O O Hf O O O O O Hf O Hf O O Hf Hf O O Hf O O O O O O O O O Hf O O O O Hf O O Hf Hf Hf O O Hf O Hf Hf O O O O O Hf O Zr O Zr Zr O Ce O O O O O O Ce O O O O Zr O Zr O O Zr O", "tags": "100001000111110101000100000111101001000111011101100111001001000100101010111212121111222121222211111122111121212122212122121122121111222222221122111111111111111111111111", "positions_angstrom": [[5.396, 4.761, 10.055], [2.27, 1.735, 8.318], [4.449, 5.534, 6.12], [8.019, 7.15, 5.128], [8.524, 3.012, 6.352], [7.838, 4.16, 10.486], [5.318, 6.712, 5.38], [0.569, 9.319, 8.568], [6.514, 10.289, 7.618], [2.178, 2.272, 9.828], [2.295, 7.254, 11.692], [5.539, 8.662, 9.427], [4.353, 3.728, 15.016], [0.746, 1.01, 12.311], [6.81, 8.898, 8.436], [10.161, 5.692, 20.141], [5.598, 1.404, 5.755], [8.32, 9.03, 9.088], [6.651, 0.181, 6.02], [6.735, 7.722, 7.326], [9.37, 0.597, 7.771], [6.505, 9.269, 12.399], [8.494, 4.187, 7.465], [1.124, 5.967, 8.243], [9.398, 8.479, 6.819], [2.342, 7.92, 7.097], [1.857, 1.486, 6.73], [9.332, 3.84, 10.102], [4.726, 0.081, 10.89], [2.839, 6.713, 13.137], [8.645, 1.773, 12.174], [7.057, 4.287, 8.165], [2.273, 7.329, 15.568], [2.818, 5.676, 6.026], [5.484, 4.293, 8.51], [3.756, 5.238, 15.312], [4.62, 2.615, 6.253], [8.17, 0.663, 5.583], [8.886, 5.684, 7.049], [4.146, 9.334, 9.978], [1.874, 0.017, 12.969], [7.364, 6.531, 11.257], [1.88, 10.378, 6.498], [3.274, 8.356, 10.974], [10.179, 5.275, 10.41], [1.192, 5.281, 9.696], [4.791, 5.529, 7.716], [2.491, 6.003, 14.593], [6.749, 6.486, 14.516], [1.972, 9.331, 7.732], [1.638, 6.504, 6.777], [9.545, 2.517, 10.981], [9.708, 0.504, 12.347], [6.642, 5.062, 11.078], [9.27, 1.555, 6.448], [6.573, 7.714, 5.706], [2.233, 6.028, 10.637], [0.367, 1.914, 6.171], [4.869, 4.063, 5.52], [8.671, 2.714, 13.485], [4.868, 2.918, 7.854], [9.285, 6.987, 6.166], [3.149, 9.836, 8.724], [7.186, 1.223, 11.703], [9.59, 3.572, 8.493], [6.321, 9.27, 5.233], [5.929, 0.215, 12.069], [9.541, 9.507, 8.075], [3.505, 2.512, 10.714], [3.066, 2.214, 5.933], [1.471, 3.714, 9.669], [0.346, 6.641, 5.775], [6.566, 7.246, 17.809], [8.229, 4.999, 19.574], [1.093, 3.074, 18.924], [3.14, 0.846, 22.335], [6.693, 0.579, 20.197], [8.39, 9.938, 21.856], [4.976, 4.801, 19.62], [6.638, 7.533, 23.87], [8.276, 9.773, 19.824], [8.739, 3.298, 18.621], [0.814, 2.725, 16.386], [10.051, 1.815, 18.137], [10.139, 6.094, 22.346], [3.136, 4.72, 23.82], [8.393, 3.429, 23.443], [4.948, 9.03, 14.775], [4.891, 8.681, 23.44], [10.163, 8.456, 16.511], [1.391, 7.21, 22.054], [4.888, 1.964, 22.049], [4.89, 7.212, 22.052], [3.138, 9.97, 23.803], [6.779, 4.908, 17.923], [5.134, 1.553, 19.345], [1.192, 5.037, 14.546], [6.143, 3.206, 19.863], [10.131, 8.71, 19.685], [7.006, 8.444, 19.245], [10.138, 7.532, 23.869], [3.14, 6.093, 22.346], [3.117, 0.72, 20.203], [1.436, 10.133, 19.708], [3.168, 5.672, 20.25], [4.668, 6.202, 18.121], [6.639, 6.096, 22.343], [2.542, 2.214, 17.546], [10.144, 2.279, 23.863], [10.338, 10.499, 14.949], [8.39, 8.684, 23.441], [7.195, 10.479, 14.971], [8.395, 4.688, 21.863], [1.394, 1.964, 22.044], [1.385, 9.935, 21.856], [7.372, 8.455, 16.388], [6.642, 9.976, 23.812], [1.43, 6.024, 18.058], [4.895, 9.936, 21.857], [10.144, 4.722, 23.82], [10.432, 7.437, 18.199], [3.14, 2.276, 23.87], [4.827, 8.566, 17.366], [8.708, 4.237, 15.663], [4.885, 4.686, 21.864], [4.889, 3.429, 23.444], [6.592, 5.963, 20.239], [6.64, 4.722, 23.814], [1.442, 4.828, 19.702], [8.759, 10.125, 16.164], [7.389, 3.204, 16.963], [3.772, 3.27, 18.803], [8.388, 7.212, 22.052], [10.142, 0.844, 22.336], [6.64, 2.282, 23.866], [1.39, 8.679, 23.441], [6.64, 0.847, 22.338], [3.142, 7.53, 23.872], [10.139, 9.974, 23.811], [8.391, 1.963, 22.05], [3.901, 0.71, 17.765], [1.068, 2.389, 13.157], [1.392, 3.428, 23.442], [1.39, 4.684, 21.861], [3.221, 7.41, 17.469], [9.004, 8.188, 13.583], [7.436, 4.728, 14.065], [10.434, 3.441, 14.755], [1.228, 0.634, 17.947], [0.664, 8.835, 14.333], [0.743, 7.708, 12.011], [8.836, 0.063, 18.104], [5.013, 0.931, 13.228], [6.247, 4.449, 12.495], [9.204, 5.351, 13.152], [3.676, 2.545, 15.893], [5.195, 0.04, 16.112], [8.865, 1.776, 16.427], [6.24, 1.632, 17.541], [3.856, 3.428, 13.506], [2.012, 8.512, 18.608], [3.355, 1.812, 12.563], [5.985, 3.676, 15.32], [6.8, 8.451, 14.23], [1.358, 1.224, 10.79], [10.186, 0.798, 20.144], [9.212, 6.903, 12.074], [8.629, 6.538, 18.25]]}, "structure_after_r2SCAN": {"cell_angstrom": [10.5, 10.5, 29.0], "elements": "O O Si O O O O O O Si Si O Si Si Si O O O Si O O O Si O O O Si Si O O Si O O O Si O Si O O Si O O O O O Si O Si O Si Si O O Si Si Si O O O O O Si O O O O Si Si O O O O Hf Hf O Hf O O Hf O Hf O O Hf Hf O Hf O Hf O O O O O O Hf O O O O O Hf O Hf O O Hf Hf O O Hf O O O O O O O O O Hf O O O O Hf O O Hf Hf Hf O O Hf O Hf Hf O O O O O Hf O Zr O Zr Zr O Ce O O O O O O Ce O O O O Zr O Zr O O Zr O", "tags": "100001000111110101000100000111101001000111011101100111001001000100101010111212121111222121222211111122111121212122212122121122121111222222221122111111111111111111111111", "positions_angstrom": [[5.422, 4.776, 10.04], [2.27, 1.735, 8.318], [4.449, 5.534, 6.12], [8.019, 7.15, 5.128], [8.524, 3.012, 6.352], [7.856, 4.12, 10.528], [5.318, 6.712, 5.38], [0.569, 9.319, 8.568], [6.514, 10.289, 7.618], [2.262, 2.291, 9.814], [2.369, 7.218, 11.622], [5.545, 8.667, 9.416], [4.506, 3.642, 14.833], [0.876, 0.905, 12.353], [6.81, 8.898, 8.436], [10.414, 5.768, 19.914], [5.598, 1.404, 5.755], [8.324, 9.029, 9.082], [6.651, 0.181, 6.02], [6.735, 7.722, 7.326], [9.37, 0.597, 7.771], [6.634, 9.229, 12.264], [8.494, 4.187, 7.465], [1.124, 5.967, 8.243], [9.398, 8.479, 6.819], [2.342, 7.92, 7.097], [1.857, 1.486, 6.73], [9.35, 3.846, 10.098], [4.764, 0.093, 10.881], [2.892, 6.648, 13.052], [8.765, 1.746, 12.093], [7.057, 4.287, 8.165], [2.418, 7.26, 15.454], [2.818, 5.676, 6.026], [5.484, 4.293, 8.51], [3.854, 5.121, 15.155], [4.62, 2.615, 6.253], [8.17, 0.663, 5.583], [8.886, 5.684, 7.049], [4.165, 9.344, 9.963], [1.979, -0.16, 12.912], [7.446, 6.603, 10.994], [1.88, 10.378, 6.498], [3.338, 8.339, 10.945], [10.208, 5.284, 10.37], [1.223, 5.262, 9.682], [4.791, 5.529, 7.716], [2.568, 5.904, 14.504], [6.876, 6.519, 14.656], [1.972, 9.331, 7.732], [1.638, 6.504, 6.777], [9.649, 2.503, 10.903], [9.823, 0.473, 12.238], [6.691, 5.143, 11.011], [9.27, 1.555, 6.448], [6.573, 7.714, 5.706], [2.316, 6.001, 10.563], [0.367, 1.914, 6.171], [4.869, 4.063, 5.52], [8.787, 2.707, 13.386], [4.868, 2.918, 7.854], [9.285, 6.987, 6.166], [3.149, 9.836, 8.724], [7.302, 1.202, 11.603], [9.59, 3.572, 8.493], [6.321, 9.27, 5.233], [6.064, 0.185, 12.005], [9.541, 9.507, 8.075], [3.649, 2.541, 10.582], [3.066, 2.214, 5.933], [1.498, 3.699, 9.667], [0.346, 6.641, 5.775], [6.803, 7.279, 17.585], [8.479, 5.046, 19.381], [1.358, 3.068, 18.824], [3.386, 0.904, 22.12], [6.946, 0.62, 19.987], [8.636, 9.996, 21.642], [5.225, 4.834, 19.422], [6.885, 7.59, 23.655], [8.514, 9.814, 19.611], [8.986, 3.341, 18.428], [1.069, 2.758, 16.335], [10.315, 1.862, 18.0], [10.386, 6.151, 22.132], [3.382, 4.777, 23.605], [8.639, 3.487, 23.228], [5.123, 9.069, 14.619], [5.137, 8.738, 23.226], [10.385, 8.458, 16.312], [1.637, 7.268, 21.839], [5.134, 2.022, 21.835], [5.136, 7.27, 21.837], [3.384, 10.028, 23.588], [7.012, 4.934, 17.736], [5.386, 1.577, 19.175], [1.25, 4.979, 14.456], [6.415, 3.237, 19.64], [10.353, 8.755, 19.451], [7.257, 8.487, 19.013], [10.384, 7.59, 23.654], [3.386, 6.151, 22.132], [3.337, 0.789, 19.978], [1.673, 10.132, 19.52], [3.415, 5.726, 20.027], [4.93, 6.218, 17.911], [6.885, 6.154, 22.129], [2.785, 2.199, 17.437], [10.39, 2.337, 23.648], [10.54, 10.474, 14.753], [8.636, 8.741, 23.227], [7.395, 10.519, 14.766], [8.641, 4.746, 21.649], [1.64, 2.021, 21.83], [1.631, 9.993, 21.641], [7.636, 8.546, 16.212], [6.888, 10.033, 23.598], [1.664, 6.019, 17.862], [5.141, 9.994, 21.642], [10.391, 4.78, 23.606], [10.673, 7.423, 18.028], [3.386, 2.334, 23.655], [5.054, 8.578, 17.138], [8.859, 4.29, 15.533], [5.131, 4.744, 21.649], [5.135, 3.487, 23.23], [6.84, 6.01, 20.02], [6.886, 4.78, 23.6], [1.695, 4.86, 19.515], [8.958, 10.201, 15.971], [7.597, 3.236, 16.835], [4.04, 3.306, 18.593], [8.634, 7.27, 21.838], [10.388, 0.902, 22.122], [6.886, 2.34, 23.651], [1.636, 8.737, 23.226], [6.886, 0.904, 22.123], [3.388, 7.588, 23.658], [10.385, 10.031, 23.597], [8.637, 2.021, 21.835], [4.158, 0.697, 17.607], [1.212, 2.256, 13.208], [1.639, 3.486, 23.228], [1.636, 4.742, 21.647], [3.477, 7.418, 17.308], [9.124, 8.206, 13.454], [7.555, 4.817, 14.006], [10.522, 3.294, 14.752], [1.461, 0.629, 17.771], [0.781, 8.702, 14.239], [0.823, 7.695, 11.894], [9.036, 0.165, 17.894], [5.164, 0.912, 13.169], [6.275, 4.711, 12.482], [9.195, 5.463, 12.955], [3.862, 2.43, 15.703], [5.361, 0.171, 15.883], [9.188, 1.867, 16.167], [6.489, 1.627, 17.344], [4.021, 3.345, 13.317], [2.243, 8.511, 18.438], [3.492, 1.73, 12.398], [6.126, 3.629, 15.17], [6.966, 8.463, 14.146], [1.57, 1.232, 10.866], [10.425, 0.828, 19.939], [9.264, 6.983, 11.867], [8.862, 6.567, 18.024]]}, "run_times": ["melt and quench of 2 cells with the learned potential PET-MAD, 64 runs (168 atoms): 2,177 to 7,781 s each on 4 vCPUs (AMD EPYC, Intel Xeon).", "r²SCAN relaxation, 128 runs (168 atoms): 385 to 3,536 s each on 16 vCPUs (AMD EPYC, Intel Xeon).", "HSE06 single point, 4 runs (168 atoms): 550 to 2,776 s each on 16 vCPUs (AMD EPYC, Intel Xeon)."]}